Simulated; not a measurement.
{"formula": "BaAl4", "space_group": "I4/mmm", "property": "electron–phonon coupling and superconductivity", "method": {"name": "Harmonic phonons and their coupling to the electrons by linear response in r²SCAN, without spin–orbit coupling, and then the isotropic Eliashberg equations, with an assumed μ* of 0.13, the conventional value (arXiv:cond-mat/9604124), which we take at the phonons' root mean square energy", "program": "dft", "known_error": "In our tests on 39 superconductors it gave 0.3 to 5.5 times the measured transition temperature, and typically 1.3 times, on 20 its λ was typically 1.5 times the value inferred from experiment, and a few metals that hardly superconduct, or don't, got transitions of up to 12 K."}, "notes": ["The mesh of phonons stands for a supercell 13 Å wide. The electrons' smearing of 0.4 eV, with which the phonons were calculated, can hide a weak charge-density wave. For the sums over the Fermi surface, the phonons and their coupling were interpolated onto a much denser mesh.", "A transition temperature of zero means that none was found down to 0.1 K."], "values": {"electron_phonon_coupling_lambda": 0.31, "lambda_by_the_element_that_moves": {"Ba": 0.08, "Al": 0.23}, "three_lowest_branches_share_of_lambda_percent": 31, "most_strongly_coupled_share_of_the_zone_that_gives_half_of_lambda_percent": 24, "superconducting_temperature_K": 0.0, "superconducting_temperature_at_other_mu_star_K": {"0.10": 0.12, "0.16": 0}, "superconducting_temperature_anisotropic_K": 0.0, "sommerfeld_coefficient_with_phonon_enhancement_mJ_per_K2_per_mol_of_formula_units": 3.7, "states_of_both_spins_at_fermi_level_per_eV_per_atom": 0.24, "plasma_energy_eV": 3.9, "root_mean_square_fermi_speed_1e6_m_per_s": 0.77, "coupling_weighted_logarithmic_mean_phonon_energy_meV": 16, "coupling_weighted_root_mean_square_phonon_energy_meV": 22, "lambda_times_mean_square_phonon_energy_meV2": 160, "phonon_energy_below_which_half_of_lambda_lies_meV": 15, "highest_phonon_energy_meV": 43}, "structure": {"cell": {"a": 4.57, "c": 11.315}, "sites": [["Ba", "2a", 0, 0, 0], ["Al", "4d", 0, 0.5, 0.25], ["Al", "4e", 0, 0, 0.3805]], "relaxed_in": "r²SCAN", "starting_structure": "a calculated one from the Materials Project"}, "ground_state": {"method": "r²SCAN", "program": "dft", "energy_above_hull_meV_per_atom": 0, "magnetic_order": "none"}, "notes_on_the_results": {"notes": ["With an eighth of the points on the mesh for the Fermi surface, λ comes out 8% lower. That is usually mostly the coarser mesh's own error, and no error bar. The full mesh's density of states is within 3% of the converged one. The phonons' own mesh wasn't refined. At q = (0.5, 0, 0.5) in the reciprocal axes of the cell that is given, where a distortion would double the primitive cell, the phonons are merely interpolated, so an instability there could be missed."]}, "run_times": {"this_property": ["r²SCAN single point, 2 runs (5 atoms): 4 s (75 k-points) and 9 s (864 k-points) on 4 vCPUs (AMD EPYC).", "r²SCAN relaxation (5 atoms, 400 k-points, 2 steps): 6 s on 4 vCPUs (AMD EPYC).", "r²SCAN DFPT electron–phonon coupling with its ground state, Boltzmann resistivity and Eliashberg equations (5 atoms, 432 k-points, 16-point q-mesh, 8,192-point fine k- and q-mesh): 35 min on 16 vCPUs (AMD EPYC).", "Together these used 9.5 vCPU-hours."]}}